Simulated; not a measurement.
{"formula": "La5Pd5Zn2", "space_group": "C2/m", "property": "Bader charges", "method": {"name": "r²SCAN, with Bader's analysis of the density", "program": "our DFT code", "known_error": "In our tests on over 100 crystals, our DFT code's and VASP's mean charges of an element differed by 0.01 e in the median, and by about 0.3 e at most, in perchlorates, where our DFT code's match a calculation with all the electrons."}, "notes": ["Sites are numbered by element in the order of the structure's list, and are given only where an element's atoms differ by 0.05 e or more.", "A Bader charge is not an oxidation state: in a salt it's usually smaller, and in an alloy it also counts how the atoms share the space.", "Our own script averages the atoms' charges, and gives any maximum of the density on a bond between two like atoms of a non-metal or metalloid to those atoms.", "Electrons between the atoms, as in an electride, count as an atom's unless the density has a maximum there."], "values": {"mean_charges_e": {"La": 1.4, "Pd": -1.28, "Zn": -0.3}, "charges_of_unlike_sites_e": {"La1": 1.47, "La2": 1.43, "La3": 1.34, "Pd1": -1.11, "Pd2": -1.19, "Pd3": -1.46}, "mean_basin_volumes_Å3": {"La": 23.4, "Pd": 27.2, "Zn": 18.6}}, "structure": {"cell": {"a": 15.587, "b": 4.085, "c": 11.442, "beta": 127.25}, "sites": [["La", "2a", 0, 0, 0], ["La", "4i", 0.0987, 0, 0.4211], ["La", "4i", 0.1929, 0, 0.8251], ["Pd", "2d", 0, 0.5, 0.5], ["Pd", "4i", 0.271, 0, 0.3325], ["Pd", "4i", 0.4408, 0, 0.1446], ["Zn", "4i", 0.351, 0, 0.7383]], "relaxed_in": "r²SCAN", "starting_structure": "a calculated one from the Alexandria database"}, "ground_state": {"method": "r²SCAN", "program": "our DFT code", "energy_above_hull_meV_per_atom": 60, "magnetic_order": "none"}, "run_times": {"this_property": ["Our DFT code, r²SCAN single point with Bader charges (12 atoms, 375 k-points): 26 s on 16 vCPUs (AMD EPYC)."]}}